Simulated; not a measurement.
{"formula": "CsCo(SO4)2", "space_group": "P-1", "property": "refractive index and optical absorption", "method": {"name": "r²SCAN+U by independent particles, moved to HSE06's gap, without excitons, local fields, phonons or spin–orbit coupling", "program": "dft", "known_error": "We have no test on magnets, and in our tests on 54 other crystals with direct gaps over 1.2 eV, it missed the refractive index measured below the gap by 3% on average."}, "notes": ["In a magnet one shift for all transitions is crude, and those within an ion's own shell, which colour many such crystals, are missing.", "The onsets share the error of HSE06's gap. In our tests on 44 magnetic insulators of 3d metals, HSE06 missed the measured gap, mostly an edge of absorption, by 0.7 eV on average, and was usually too wide.", "The remaining notes are on the crystal's structure and ground state.", "In our tests on oxides, the gap in r²SCAN with a U missed measured ones by 0.5 eV on average, and was about as often too wide as too narrow.", "r²SCAN+U can choose the wrong magnetic order, or give one to a crystal that really has none.", "With a U, an order of the d orbitals can distort a crystal far more than it really does."], "values": {"refractive_index_at_long_wavelengths": 1.77, "electronic_permittivity": 3.13, "refractive_index_at_589_nm": 1.89, "refractive_index_at_589_nm_by_polarisation": {"at 53° from a": 1.76, "at 45° from b": 1.82, "at 37° from a": 2.07}, "birefringence_at_long_wavelengths": 0.193, "birefringence_at_589_nm": 0.314, "abbe_number": null, "onset_of_direct_absorption_at_1_per_μm_eV": 2.75, "onset_above_band_gap_eV": 0.02, "onset_of_direct_absorption_at_10_per_μm_eV": 2.88, "direct_absorption_at_589_nm_per_μm": 0, "efficiency_of_an_ideal_solar_cell_0.5_μm_thick_by_direct_absorption_percent": 7.9}, "structure": {"cell": {"a": 4.829, "b": 4.846, "c": 8.874, "alpha": 88.99, "beta": 88.99, "gamma": 60.88}, "sites": [["Cs", "1a", 0, 0, 0], ["Co", "1b", 0, 0, 0.5], ["S", "2i", 0.3297, 0.3412, 0.3118], ["O", "2i", 0.063, 0.6454, 0.3637], ["O", "2i", 0.2818, 0.0748, 0.3713], ["O", "2i", 0.3331, 0.3325, 0.1479], ["O", "2i", 0.366, 0.7009, 0.6324]], "relaxed_in": "r²SCAN+U (U = 2.3 eV on Co)", "starting_structure": "a calculated one, made by putting other elements into a structure from the Materials Project or the Crystallography Open Database and relaxing it with the learned potential PET-OMat"}, "ground_state": {"method": "r²SCAN+U", "program": "dft", "energy_above_hull_meV_per_atom": 3, "magnetic_order": "antiferromagnetic", "kind_of_order_is_decided_in_this_method": false}, "notes_on_the_results": {"notes": ["Every transition is moved up by 1.27 eV, which makes the least direct gap 2.73 eV, as in HSE06. That is also its band gap, to within 0.02 eV.", "The transition across r²SCAN+U's least direct gap is forbidden or nearly so: its Kane energy 2|p|²/m is under 0.01 eV. No transition at that point up to 3.0 eV higher has a mean Kane energy of 1 eV.", "The polarisations' onsets lie close together: their spread, from where one reaches 1 per μm to where all do, is 0.08 eV.", "Up to 10 eV, the mean ε₂, smoothed by 0.1 eV, has peaks of 4.2 at 3.3 eV, 1.2 at 4.1 eV, 1.0 at 5.8 eV and 0.69 at 7.0 eV.", "The mean index rises by 0.1791 from 656 to 486 nm, for an Abbe number of 5.0, which doesn't count, since the crystal absorbs at or near those wavelengths.", "Sunlight (AM1.5G) offers 3.8 mA/cm² above the band gap of 2.72 eV, of which a film 500 nm thick on a mirror, with no reflection at its front, absorbs 3.6. With only the radiative loss of a perfect absorber with that gap, a film's efficiency would be 7.9%.", "The remaining notes are on the crystal's structure and ground state.", "The crystal's relaxation began in space group P-3 with 12 atoms in the primitive cell, and didn't keep that symmetry."]}, "run_times": {"this_property": ["HSE06 single point with band energies (24 atoms, 30 k-points, bands at 7 k-points, spin-polarised): 2.5 min on 16 vCPUs (Intel Xeon).", "r²SCAN+U single point with independent-particle optics (24 atoms, 128 k-points, 172 bands, k·p interpolation between the k-points, spin-polarised): 2.8 min on 16 vCPUs (Intel Xeon).", "r²SCAN+U single point with independent-particle optics (24 atoms, 128 k-points, 1 k-point for the optics, 42 empty bands, spin-polarised): 53 s on 16 vCPUs (AMD EPYC).", "Together these used 98 vCPU-minutes."]}}